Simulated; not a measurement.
{"formula": "CaAmV2O8", "space_group": "I-4m2", "property": "magnetic ordering temperature, exchange couplings and magnons", "method": {"name": "r²SCAN fit to collinear orders' energies, with a classical Monte Carlo", "program": "The DFT code and UppASD 6.0.2", "known_error": "Our tests had too few crystals with such spins to give its error."}, "notes": ["The couplings are from the energies of collinear orders, with the relaxed crystal held. 6 runs were made, in cells of up to 24 atoms. The k-meshes have 54 to 75 points.", "The Curie–Weiss temperature is much rougher than an ordering temperature, and can have the wrong sign where couplings compete.", "With the same couplings, quantum spins S would have mean-field and Curie–Weiss temperatures (S + 1)/S times as large as these classical ones.", "The remaining notes are on the crystal's structure and ground state.", "Nearly all the compounds of Am from which the hull is built are copies of like elements' compounds, so a missing competing phase is likelier than usual.", "A partly filled 5f shell has several states in r²SCAN, and a calculation can end in one that is up to 0.1 eV per atom above the lowest, with another gap and another ranking of the magnetic orders. In our tests against measurement, r²SCAN bound trivalent americium too weakly, by about 0.8 eV for each Am atom, and tetravalent by 0.4. So it can make americium divalent where it really isn't.", "r²SCAN puts the filled 5f levels of americium too high and the empty ones too low, so the real gap may be much wider than r²SCAN's, as it was by 1.5 to 2 eV in our tests of three dioxides.", "r²SCAN can choose the wrong magnetic order, or give one to a crystal that really has none."], "caution": "The crystal's structure or ground state is in some doubt; see the notes after the results.", "values": {"curie_temperature_K": null}, "structure": {"cell": {"a": 7.177, "c": 6.299}, "sites": [["Ca", "2a", 0, 0, 0], ["Am", "2c", 0, 0.5, 0.25], ["V", "2b", 0, 0, 0.5], ["V", "2d", 0, 0.5, 0.75], ["O", "8i", 0.1871, 0, 0.6682], ["O", "8i", 0.3213, 0, 0.0716]], "relaxed_in": "r²SCAN", "starting_structure": "a guess, made by putting other elements into another crystal's structure, with its cell estimated from like compounds, by learned potentials and a fit to DFT's volumes"}, "ground_state": {"method": "r²SCAN", "program": "dft", "energy_above_hull_meV_per_atom": 8, "magnetic_order": "ferromagnetic"}, "notes_on_the_results": {"notes": ["Because of the f moments of Am, none of the figures below is given as a value.", "They are fitted to E = −Σ J e·e over pairs of unit vectors, so a positive J favours parallel spins. There are 3 couplings, out to 7.2 Å, which take in those of longer bonds. They have as many terms as there are energies, so nothing tests the fit. The spins are Am 5.0 μB, by the orders' net moments. Spin–orbit coupling is left out, and the functional describes the f moments of Am badly, so what follows may be far from the truth.", "The chief couplings in meV, each with the first atom's number of such neighbours: Am–Am +0.34 (8 at 5.97 Å), −0.32 (2 at 6.30 Å), +0.24 (4 at 7.18 Å).", "All of one atom's couplings add up to: Am +3.02 meV.", "In the model this order is stable against every small turn, so no spiral, canting or other order lies lower.", "In a classical Monte Carlo (UppASD) it orders at 8.3 K, against 12 K in mean field. The Curie–Weiss temperature is +12 K for these classical spins.", "Magnons, by UppASD's linear spin-wave theory without anisotropy: their band is 2.2 meV wide, and the stiffness D of ħω = Dq² is 3.3 meV Å², the geometric mean of three principal values that run from 0.27 to 12. That is an exchange stiffness A of 0.04 pJ/m.", "The remaining notes are on the crystal's structure and ground state.", "The ground state's moments on americium are the spins alone, without the orbital moments that spin–orbit coupling brings. The real moments on americium, and their order, may be quite different, or they may vanish."]}, "run_times": {"this_property": ["r²SCAN single point, 4 runs (24 atoms, spin-polarised): from 38 s (75 k-points) to 45 s (63 k-points) on 16 vCPUs, summing to 2.8 min.", "r²SCAN single point, 2 runs (24 atoms, 54 k-points, spin-polarised): 2.2 to 2.5 min each on 4 vCPUs (Intel Xeon).", "UppASD, classical Heisenberg Monte Carlo temperature scan with the model's ground state and spin waves (1 spin and 7 couplings per cell, supercells of some thousands of spins): 22 s on 16 vCPUs (AMD EPYC).", "Together these used 69 vCPU-minutes."]}}